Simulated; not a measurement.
{"formula": "Mg3AgAu6", "space_group": "P2_1/m", "property": "relaxed structure and formation energy", "method": {"name": "r²SCAN", "program": "dft", "known_error": "On alloys and other crystals with few anions or none in our tests, it missed measured formation enthalpies by 0.05 eV per atom and volumes by 1.5% on average. Its competing phases and elements may have used any of our builds. Put on one zero, their energies agreed within 0.13 meV per atom in nine of ten, but about one magnetic run in fifty ended in another state."}, "notes": ["A learned potential took the relaxation's first steps, and DFT finished it. No distortion of lower symmetry was looked for, except any that an order of spins or orbitals brings, so the crystal may be unstable against one.", "The values with spin–orbit coupling rest on a further run, with no atom moved. All the others leave it out.", "The hull is built from a list of measured and predicted phases of these elements, in the same method. Most of those were relaxed by a learned potential and then loosely by DFT, which in a few left the potential's cell as it was.", "In our tests the cohesive energies of 22 transition metals missed by 0.4 eV per atom on average, and a compound carries its elements' errors in proportion.", "The states at the Fermi level are averaged over about 0.1 eV.", "A label such as Mg1 counts that element's sites, in the structure's order.", "The formation energy is relative to hcp Mg, fcc Ag and fcc Au.", "Our list of phases has no other structure of this formula, so none was compared."], "structure": {"cell": {"a": 7.711, "b": 4.768, "c": 10.153, "beta": 111.24}, "sites": [["Mg", "2e", 0.0741, 0.25, 0.2245], ["Mg", "2e", 0.2916, 0.25, 0.0173], ["Mg", "2e", 0.6776, 0.25, 0.6201], ["Ag", "2e", 0.8848, 0.25, 0.4284], ["Au", "2e", 0.0852, 0.25, 0.7242], ["Au", "2e", 0.2883, 0.25, 0.5224], ["Au", "2e", 0.4698, 0.25, 0.3194], ["Au", "2e", 0.4989, 0.25, 0.8297], ["Au", "2e", 0.6885, 0.25, 0.1308], ["Au", "2e", 0.8961, 0.25, 0.9259]], "relaxed_in": "r²SCAN", "before_relaxation": {"source": "a calculated one from the Alexandria database", "space_group": "P2_1/m", "cell": {"a": 7.843, "b": 4.802, "c": 10.265, "beta": 111.96}, "sites": [["Mg", "2e", 0.0717, 0.25, 0.2233], ["Mg", "2e", 0.2904, 0.25, 0.017], ["Mg", "2e", 0.6769, 0.25, 0.6189], ["Ag", "2e", 0.8829, 0.25, 0.4278], ["Au", "2e", 0.0845, 0.25, 0.7242], ["Au", "2e", 0.2877, 0.25, 0.521], ["Au", "2e", 0.466, 0.25, 0.3181], ["Au", "2e", 0.4969, 0.25, 0.8281], ["Au", "2e", 0.6869, 0.25, 0.1297], ["Au", "2e", 0.8942, 0.25, 0.9235]]}}, "values": {"formation_energy_eV_per_atom": -0.423, "energy_above_hull_meV_per_atom": 8, "cohesive_energy_eV_per_atom": 3.28, "band_gap_eV": 0.0, "states_at_fermi_level_per_eV_per_atom": 0.26, "unenhanced_sommerfeld_coefficient_mJ_per_K2_per_mol_of_atoms": 0.61, "density_g_per_cm3": 13.01, "volume_Å3_per_atom": 17.4, "magnetic_order": "none", "formation_energy_with_spin_orbit_eV_per_atom": -0.428, "band_gap_with_spin_orbit_eV": 0.0, "states_at_fermi_level_with_spin_orbit_per_eV_per_atom": 0.26, "dimensions_of_bonding": 3, "is_polar": false, "nearest_neighbours_Å": {"Mg–Au": 2.77, "Ag–Au": 2.84, "Au–Au": 2.86}, "neighbours": {"Mg1": "8 Au at 2.77 to 2.89 Å, 1 Ag at 2.93 Å and 3 Mg (2 at 3.11 and 1 at 3.13 Å) [anticuboctahedron]", "Mg2": "11 Au at 2.82 to 2.98 Å and 1 Mg at 3.13 Å [anticuboctahedron]", "Mg3": "9 Au at 2.80 to 2.95 Å, 1 Ag at 2.93 Å and 2 Mg at 3.11 Å [anticuboctahedron]", "Ag": "8 Au at 2.84 to 2.98 Å, 2 Mg at 2.93 Å and 2 Ag at 3.01 Å [anticuboctahedron]", "Au1 and Au2": "4 Mg at 2.80 to 2.93 Å, 3 Ag at 2.84 to 2.90 Å and 5 Au at 2.88 to 3.09 Å [anticuboctahedron]", "Au3": "5 Mg at 2.80 to 2.89 Å, 6 Au (3 at 2.88, 1 at 2.97 and 2 at 3.09 Å) and 1 Ag at 2.98 Å [anticuboctahedron]", "Au4": "8 Au at 2.86 to 2.97 Å and 4 Mg (1 at 2.90, 1 at 2.92 and 2 at 2.98 Å) [anticuboctahedron]", "Au5": "4 Mg (1 at 2.77 and 3 at 2.85 Å), 1 Ag at 2.85 Å and 7 Au at 2.87 to 3.05 Å [anticuboctahedron]", "Au6": "7 Mg at 2.84 to 2.95 Å and 5 Au at 2.86 to 3.05 Å [anticuboctahedron]"}, "lowest_mixture_of_other_formulas": [{"formula": "Mg2Au3", "space_group": "I4/mmm", "share_of_atoms": 0.556, "formation_energy_eV_per_atom": -0.533, "structure_is_from": "Alexandria"}, {"formula": "MgAu3", "space_group": "Cmcm", "share_of_atoms": 0.311, "formation_energy_eV_per_atom": -0.408, "structure_is_from": "the Materials Project"}, {"formula": "Ag3Au", "space_group": "Pm-3m", "share_of_atoms": 0.133, "formation_energy_eV_per_atom": -0.059, "structure_is_from": "the Materials Project"}], "energy_above_that_mixture_meV_per_atom": 8}, "notes_on_the_results": {"notes": ["The relaxed crystal is itself among the listed phases, one from Alexandria.", "No lower state came from starting with parallel spins."]}, "run_times": {"relaxation_and_ground_state": ["The learned potential PET-MAD, first guess at the structure, which DFT may not use (20 atoms): 8 s on 4 vCPUs (AMD EPYC).", "r²SCAN single point (20 atoms, 36 k-points, spin-polarised): 69 s on 4 vCPUs (Intel Xeon).", "r²SCAN single point, 4 runs (20 atoms): from 13 s to 29 s (both of those: 96 k-points, spin-polarised, light settings) on 16 vCPUs, summing to 85 s.", "r²SCAN relaxation, 2 runs (20 atoms): 19 s (120 k-points, 5 steps) and 30 s (270 k-points, 4 steps) on 16 vCPUs (AMD EPYC).", "r²SCAN single point with band energies (20 atoms, 140 k-points, bands at 216 k-points): 31 s on 16 vCPUs (AMD EPYC).", "r²SCAN single point with density of states (20 atoms, 50 k-points, 400-point k-mesh for the density of states): 23 s on 16 vCPUs (AMD EPYC).", "r²SCAN+SOC single point with density of states (20 atoms, 50 k-points, 400-point k-mesh for the density of states): 71 s on 16 vCPUs (AMD EPYC).", "Together these used 74 vCPU-minutes."]}}